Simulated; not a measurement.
{"formula": "CaIrInGa", "space_group": "C2/m", "property": "orbital make-up of the electronic states", "method": {"name": "r²SCAN, with Löwdin's projections of the states", "program": "our DFT code", "known_error": "In our tests on 61 crystals, our DFT code and VASP agreed within 0.05 eV on a centre and 1 point on a share nine times in ten, but another choice of orbitals often changes a share by 10 to 60% of itself, and typically moves a centre by 0.1 eV, or by 0.3 for an early metal's d and 0.7 for a metal's p."}, "notes": ["Our DFT code projects the states on free atoms' orbitals, made orthogonal by Löwdin's method, and our own script averages over energy, so counts and shares are approximate.", "A shell's centre is the mean energy of the middle 80% of its filled states, over all its element's atoms, and its marks are the means around their 10% and 90% points. Its count includes its share of the bonds, so a formally empty shell has one too.", "Energies are from the Fermi level, and states are counted down to −12 eV, or −17 for In 5s, In 5p, Ga 4s and Ga 4p. A shell may have gaps between its marks, so its centre is a mean and needn't be a level. Weight in a distant band can pull a mark far out, and the centre too.", "Densities of states are of both spins, and are converged to about 5%, except beside narrow peaks and in dips. Those at the Fermi level are averaged over about 0.1 eV, so beside a steep edge they take in its tail.", "The rest of the states lies in shells that aren't named, such as most elements' outer s, or in no orbital, as between the atoms. Most metals' empty p shells aren't projected on, so their neighbours' counts and shares take in part of that weight.", "The empty d shell of Ca is projected on for the shares, and not for the counts.", "The d shell of Ca is wide enough to take in part of the neighbours' states, so its weight at the Fermi level can be too high.", "These states are calculated without spin–orbit coupling, which would split In 5p and Ir 5d."], "values": {"filled_shells": {"Ir 5d": {"electrons_per_atom": 8.3, "centre_eV": -2.46, "lower_mark_eV": -4.2, "upper_mark_eV": -1.1}, "In 5s": {"electrons_per_atom": 1.2, "centre_eV": -5.74, "lower_mark_eV": -8.3, "upper_mark_eV": -1.7}, "In 5p": {"electrons_per_atom": 2.3, "centre_eV": -3.0, "lower_mark_eV": -6.8, "upper_mark_eV": -0.5}, "Ga 4s": {"electrons_per_atom": 1.3, "centre_eV": -6.53, "lower_mark_eV": -9.0, "upper_mark_eV": -2.0}, "Ga 4p": {"electrons_per_atom": 2.3, "centre_eV": -3.09, "lower_mark_eV": -6.9, "upper_mark_eV": -0.5}}, "states_at_the_fermi_level_per_eV_per_atom": 0.48, "mean_states_per_eV_per_atom_in_ranges_from_the_fermi_level": {"−1.5 to 0 eV": 0.5, "−0.3 to 0 eV": 0.44, "0 to 0.3 eV": 0.47, "0 to 1.5 eV": 0.39}, "shares_at_the_fermi_level_percent": {"Ir 5d": 24, "In 5p": 23, "Ga 4p": 23, "Ca 3d": 15, "In 5s": 3, "Ga 4s": 3, "the rest": 8}, "states_at_the_fermi_level_per_eV_per_atom_of_its_element": {"Ca 3d": 0.3, "Ir 5d": 0.46, "In 5s": 0.063, "In 5p": 0.45, "Ga 4s": 0.052, "Ga 4p": 0.45}}, "structure": {"cell": {"a": 10.563, "b": 4.113, "c": 7.696, "beta": 90.84}, "sites": [["Ca", "4i", 0.0631, 0, 0.2743], ["Ir", "4i", 0.2166, 0, 0.7299], ["In", "4i", 0.3545, 0, 0.0467], ["Ga", "4i", 0.3379, 0, 0.444]], "relaxed_in": "r²SCAN", "starting_structure": "a calculated one from the Open Quantum Materials Database"}, "ground_state": {"method": "r²SCAN", "program": "our DFT code", "energy_above_hull_meV_per_atom": 21, "magnetic_order": "none"}, "notes_on_the_results": {"notes": ["Within 1.5 eV of the Fermi level the density of states, per eV and atom and averaged over about 0.1 eV, is highest (0.57) at −1.05 eV. Within 1.5 eV of the Fermi level it is lowest (0.22) at the upper end of that range."]}, "run_times": {"this_property": ["Our DFT code, r²SCAN single point with density of states, 2 runs (8 atoms, 405 k-points, 2,601-point k-mesh for the density of states): 37 to 40 s each on 16 vCPUs (AMD EPYC).", "Of these, the runs added for the analysis of the shells (methods run: r²SCAN) used 9.9 vCPU-minutes.", "Of these, the runs added for the analysis of the Fermi level (methods run: r²SCAN) used 11 vCPU-minutes.", "A calculation may also rest on runs that weren't added for it."]}}